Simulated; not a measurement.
{"formula": "Ta4NbIn", "space_group": "C2/m", "property": "optical response and colour of a metal", "method": {"name": "r²SCAN", "program": "dft", "known_error": "In our tests on 21 metals, its reflectance near 633 nm missed the measured one by 4 percentage points in the median, but by 19 to 28 in copper, TiN and AuAl₂, and in an earlier test by 38 in VN."}, "notes": ["The spectrum is that of independent particles, without local fields or spin–orbit coupling. The free electrons' damping isn't calculated, but taken as 0.1 eV. The transitions between bands are smeared by 0.1 eV, and their lifetimes, which would smooth peaks and dips, are left out.", "A reflectance is a flat surface's at normal incidence, and the colour is that of its mirror reflection in daylight. They and ε are means over polarisations. The film is free-standing and has that mean ε, and the sunlight is AM1.5G. The sphere is far smaller than the wavelength, and a value for a range is a mean over photon energy.", "The lowest plasmon is taken as the first energy at which ε₁ rises through zero with an ε₂ under 2, or under 5 if that zero is sharp. The strongest peak of energy loss can lie far higher. Over 8 eV ε₁ often grazes zero, so the plasmon can be many eV wide, and another zero could have counted. Its energy hasn't been tested against measurement."], "values": {"unscreened_plasma_energy_of_free_electrons_eV": 3.53, "least_unscreened_plasma_energy_over_polarisations_eV": 2.91, "polarisation_of_plasmon_and_onset": "in the direction in which the crystal conducts best", "lowest_plasmon_eV": 20.28, "interband_onset_eV": null, "reflectance_percent": {"450 nm": 53, "550 nm": 55, "633 nm": 58, "650 nm": 58}, "permittivity_at_633_nm": {"ε1": 0.15, "ε2": 26}, "interband_ε2": {"0.5 eV": 79, "0.75 eV": 56, "1 eV": 46, "1.25 eV": 38, "1.5 eV": 34, "2 eV": 25, "3 eV": 17, "5 eV": 14}, "colour_CIELAB": {"L*": 79, "a*": 1, "b*": 2, "C*": 2}, "sunlight_absorbed_by_an_opaque_piece_percent": 40, "daylight_through_a_10_nm_film_percent": 19, "width_of_hyperbolic_range_eV": 0.0, "absorption_of_a_small_sphere_in_water_um2_per_um3": {"400 to 700 nm": 12, "700 to 1350 nm": 4.0}, "mean_interband_ε2_from_800_to_2500_nm": 48}, "structure": {"cell": {"a": 10.498, "b": 3.526, "c": 6.313, "beta": 107.2}, "sites": [["Ta", "4i", 0.3288, 0, 0.6774], ["Ta", "4i", 0.3344, 0, 0.158], ["Nb", "2a", 0, 0, 0], ["In", "2c", 0, 0, 0.5]], "relaxed_in": "r²SCAN", "starting_structure": "a calculated one from the Alexandria database"}, "ground_state": {"method": "r²SCAN", "program": "dft", "energy_above_hull_meV_per_atom": 63, "magnetic_order": "none"}, "notes_on_the_results": {"notes": ["The free electrons' plasma energy is 3.53 eV (4.2 along b, 3.4 along c and 2.9 perpendicular to the bc plane). The plasmon is given for light polarised in the direction in which the crystal conducts best. That polarisation's ε₁ first rises through zero at 1.76 eV, but with an ε₂ of 24 that is too damped to count as a plasmon. The lowest zero that is sharp, or has little loss, is the plasmon at 20.28 eV.", "For light polarised in the direction in which the crystal conducts best, the ε₂ of the transitions between bands is already over 1 at 0.3 eV, the lowest energy that is looked at, so no onset is given. A clear window, in which it stays under 1 just above the plasmon, is looked for only where the plasmon lies under 5 eV.", "At 633 nm, by axis, ε is −3.4 + 26i at 38° from a, −0.42 + 23i along b and 4.3 + 28i at 21° from c. Depending on the polarisation, the reflectance runs from 56 to 59%, a contrast of 3 points.", "The absorption of a small sphere of it in water has no strong, clear peak between 0.5 and 5 eV, but rises to 39 μm² per μm³ by 5 eV. The sphere's plasmon needs ε₁ near −3.5 and a small ε₂.", "From 0.41 eV to 3.33 eV, ε₁ is negative for one polarisation and positive for another, and that is the widest of several such stretches. But to count as hyperbolic it has to be larger in size than ε₂ in both, and no such range is 0.05 eV wide. Within that stretch it comes nearest at 0.88 eV, where ε is −20 + 51i along b and 17 + 46i at 41° from c."]}, "run_times": {"this_property": ["r²SCAN single point with independent-particle optics (6 atoms, 576 k-points, 99 bands, k·p interpolation between the k-points): 2.9 min on 4 vCPUs (Intel Xeon)."]}}